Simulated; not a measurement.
{"formula": "LiCaSb", "space_group": "Pnma", "property": "Seebeck coefficient against doping and temperature", "of": {"carriers": "electrons"}, "method": {"name": "Boltzmann equation at a constant relaxation time, on HSE06's bands with spin–orbit coupling, as our own script fitted them to its levels and r²SCAN's", "program": "The DFT code and BoltzTraP2 26.3.1", "known_error": "In our tests on 16 doped crystals with gaps under 1 eV in r²SCAN, it missed 66 measured coefficients by 20 μV/K in the median, and nine in ten by under 70. Our checks add no k-points between the lines that a note describes, so a value can occasionally be off by several times what they show, above all where many bands cross near an edge, as in a supercell."}, "notes": ["Each mass is that of one parabolic band with as many electrons and the same conductivity or Seebeck coefficient.", "The values without an axis are for grains of all orientations side by side.", "While one sign of carrier conducts, the coefficient depends on how the relaxation time changes with energy, and not on its length. The second set of values has scattering in proportion to the density of states, which in doped crystals missed measurements by more, nearly always falling short, and sometimes had the wrong sign.", "The highest power factor is sought among the dopings of 10¹⁷ to 10²¹ per cm³ that give the coefficient the carriers' own sign, and leave the Fermi level within 0.5 eV of the gap.", "Doping only moves the Fermi level in the static crystal's bands, which is crude at 10²¹ per cm³. Phonon drag and polarons are left out, and whether the crystal can be so doped or so heated isn't calculated.", "The remaining notes are on the crystal's structure and ground state.", "With spin–orbit coupling a gap in r²SCAN is usually too narrow, so it needn't be nearer the real one than the gap without."], "caution": "Some of these results are doubtful; see the notes after them.", "values": {"net_doping_per_cm3": [1e+18, 1e+19, 1e+20, 1e+21], "seebeck_coefficient_microvolt_per_K": {"300 K": [-525, -330, -153, -39], "600 K": [-621, -423, -231, -80], "900 K": [-659, -477, -283, -115]}, "seebeck_coefficient_with_scattering_by_density_of_states_microvolt_per_K": {"300 K": [-446, -256, -108, -11], "600 K": [-557, -361, -176, -32], "900 K": [-508, -414, -222, -57]}, "seebeck_coefficient_by_axis_microvolt_per_K": {"a": {"300 K": [null, null, -155, -41], "600 K": [-624, -427, -235, -85], "900 K": [-631, -482, -288, -120]}, "b": {"300 K": [-512, -318, -147, -41], "600 K": [-615, -418, -228, -83], "900 K": [-666, -476, -283, -119]}, "c": {"300 K": [null, null, null, -37], "600 K": [-628, -430, -235, -73], "900 K": [-660, -476, -280, -105]}}, "conductivity_over_relaxation_time_1e18_per_ohm_m_s": {"300 K": [0.06, 0.6, 5.8, 46], "600 K": [0.055, 0.55, 5.4, 44], "900 K": [0.051, 0.5, 4.9, 41]}, "conductivity_over_relaxation_time_by_axis_1e18_per_ohm_m_s": {"a": {"300 K": [null, null, 2.7, 22], "600 K": [0.026, 0.26, 2.5, 22], "900 K": [0.025, 0.24, 2.3, 20]}, "b": {"300 K": [0.1, 1.0, 9.1, 70], "600 K": [0.087, 0.86, 8.3, 68], "900 K": [0.079, 0.77, 7.6, 64]}, "c": {"300 K": [null, null, null, 47], "600 K": [0.053, 0.53, 5.3, 44], "900 K": [0.05, 0.49, 4.8, 40]}}, "undoped_seebeck_coefficient_microvolt_per_K": {"600 K": 157, "900 K": 84}, "undoped_seebeck_coefficient_with_scattering_by_density_of_states_microvolt_per_K": {"600 K": 790, "900 K": 520}, "undoped_seebeck_coefficient_by_axis_microvolt_per_K": {"a": {"600 K": 658, "900 K": 423}, "b": {"600 K": -332, "900 K": -216}, "c": {"600 K": null, "900 K": null}}, "undoped_conductivity_over_relaxation_time_1e18_per_ohm_m_s": {"600 K": 0.00018, "900 K": 0.01}, "undoped_conductivity_over_relaxation_time_by_axis_1e18_per_ohm_m_s": {"a": {"600 K": 0.00021, "900 K": 0.011}, "b": {"600 K": 0.00018, "900 K": 0.011}, "c": {"600 K": 0.00015, "900 K": 0.0092}}, "undoped_carriers_of_each_sign_per_cm3": {"600 K": 1300000000000000.0, "900 K": 8.3e+16}, "fermi_level_above_the_conduction_band_bottom_eV": {"300 K": [-0.08, -0.02, 0.06, 0.25], "600 K": [-0.24, -0.11, 0.02, 0.24], "900 K": [-0.41, -0.23, -0.04, 0.22]}, "conductivity_mass_in_electron_masses": {"300 K": [0.47, 0.47, 0.49, 0.61], "600 K": [0.51, 0.51, 0.52, 0.64], "900 K": [0.56, 0.56, 0.57, 0.68]}, "seebeck_mass_in_electron_masses": {"300 K": [1.3, 1.3, 1.4, 1.3], "600 K": [1.3, 1.3, 1.3, 1.4], "900 K": [1.4, 1.4, 1.4, 1.4]}, "highest_power_factor_over_relaxation_time_1e10_W_per_m_K2_s": {"300 K": 14, "600 K": 34, "900 K": 57}, "doping_at_that_power_factor_per_cm3": {"300 K": 1e+20, "600 K": 3e+20, "900 K": 6e+20}, "seebeck_coefficient_at_that_power_factor_microvolt_per_K": {"300 K": -135, "600 K": -148, "900 K": -151}, "gap_of_these_bands_eV": 1.06}, "structure": {"cell": {"a": 7.657, "b": 4.626, "c": 8.321}, "sites": [["Li", "4c", 0.1507, 0.25, 0.0721], ["Ca", "4c", 0.0106, 0.25, 0.7023], ["Sb", "4c", 0.2685, 0.25, 0.4002]], "relaxed_in": "r²SCAN", "starting_structure": "a calculated one from the Materials Project"}, "ground_state": {"method": "r²SCAN", "program": "dft", "energy_above_hull_meV_per_atom": 0, "magnetic_order": "none"}, "notes_on_the_results": {"notes": ["The bands are r²SCAN's, corrected by a fit to HSE06's own levels at 38 k-points. Near the edges the fit misses a point that is left out of it by about 4 meV, on average.", "The bands have a gap of 1.06 eV, against a gap of 0.87 eV in r²SCAN with spin–orbit coupling.", "Within 0.3 eV of their bottom, the conduction bands have minima at Γ (one valley) and at the zone-boundary point k = (0, 0.5, 0.5) (one valley, shared by 2 bands, 0.02 eV higher). Here k is in the reciprocal axes of the conventional cell. Valleys with a barrier of under 15 meV between them count as one. Where two bands cross, the interpolation can make the crossing look like a valley.", "The sums count the calculated bands' states within 1.2 eV of the band edges, with BoltzTraP2's limit on the Fermi function's argument (fd._FD_XMAX) set to 60. For the second set, our script finds the mean squared velocity at each energy in bins of 0.005 meV, on up to eight randomly shifted k-meshes.", "BoltzTraP2 interpolated the bands from 836 k-points that symmetry leaves distinct, and misses further points near the edges by about 2 meV. The crystal's lattice planes lie up to 8.3 Å apart, so each k-point near a band edge was put on a line of 12 across the zone, at right angles to those planes. As a check, the sums were repeated with lines of half as many, and with a Fourier series that is smoother from one line to the next, each time with other random shifts. That changes the given tables of Seebeck coefficients and conductivities by 5% or less, with a coefficient's size taken as at least 86 μV/K and at most 500. Any that it changes by over 5%, or doesn't give, is null, as is an axis's coefficient wherever its conductivity is. So is any mass or power factor that rests on one, or itself changes by over 10%, or whose best doping isn't settled.", "The undoped crystal's own electrons and holes change the coefficient by 10 μV/K or more up to 10¹⁸ per cm³ at 900 K, and the second set's often at heavier doping and lower temperature too. Those values hang on the gap, and on giving electrons and holes the same relaxation time.", "The undoped values hang on the gap, and the coefficient above all on the assumption that electrons and holes have the same relaxation time. At 600 and 900 K they hold only for a perfect crystal, since a real one's defects can outnumber so few carriers. At 300 K so few carriers cross the gap that they aren't given.", "The remaining notes are on the crystal's structure and ground state.", "Without spin–orbit coupling, a narrow gap in r²SCAN of a compound of Sb, Te, Hg or Tl can be too wide as well as too narrow."]}, "run_times": {"this_property": ["r²SCAN+SOC single point with band energies, 8 runs (12 atoms, 45 k-points): from 8 s (bands at 3 k-points) to 48 s (bands at 111 k-points) on 16 vCPUs (AMD EPYC), summing to 3.1 min.", "Gaussian-process model of a hybrid's correction to the bands, 3 runs: 1 to 2 s each on 4 vCPUs (AMD EPYC), summing to 4 s.", "HSE06+SOC single point with band energies, 2 runs (12 atoms, 18 k-points, light settings): 52 s (bands at 12 k-points) and 1.7 min (bands at 18 k-points) on 16 vCPUs (AMD EPYC).", "r²SCAN+SOC single point with band energies, 5 runs (12 atoms, 45 k-points, bands at 103 k-points): 66 to 91 s each on 16 vCPUs (Intel Xeon), summing to 6.8 min.", "BoltzTraP2, band interpolation and Boltzmann transport, 3 runs (12 atoms, 8 bands): from 15 s to 18 s (both of those: 836 irreducible k-points) on 4 vCPUs (AMD EPYC), summing to 49 s.", "BoltzTraP2, band interpolation and search for valleys (12 atoms, 8 bands, 327 irreducible k-points): 8 s on 4 vCPUs (AMD EPYC).", "Together these used 3.4 vCPU-hours."]}}